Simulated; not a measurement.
{"material": "amorphous SiO₂/largely crystalline HfO₂ with an oxide layer of 50% Mo and 50% Pr", "family": "dipole layers between amorphous silica and largely crystalline hafnia", "design": {"dopant": "Pr", "codopant": "Mo", "share": 50}, "added_cations_1e14_per_cm2": {"Mo": 3.63, "Pr": 3.63}, "method": "Learned potentials made this structure. NEP89 quenched the two films, and PET-MAD relaxed them, and then, with every mass set to 25 u, melted the middle of the stack at 5000 K, held it at 3200 K for 4.5 ps, cooled it to 1400 K in 9 ps and then to 100 K, and relaxed it. r²SCAN in our DFT code at 500 eV (PAW, Γ point, dipole correction) then relaxed it for up to 12 steps, towards 0.12 eV/Å. Atoms tagged 0 stayed where the potentials put them, and those tagged 2 moved as one body. The undoped stacks' and crystalline oxides' values were calculated beforehand in our DFT code, with the same PAW files. A threshold shift is the vacuum step of a blank, which is the same stack with a layer of HfO₂, less this stack's. The learned potential is poor for open 4f shells, so it melted La in place of Pr, and only the DFT relaxation tells the two apart. There Pr is trivalent, with its 4f electrons held in the core, so their levels are left out of the gap.", "check_against_measurements": "This method missed its check: for six elements, differences between mean shifts were 0.32 V off, where 0.25 was allowed and predicting no change gives 0.44. That supports a large change's direction, and not its size. The other quantities are unchecked. No measured shift was compared for Mo. No measured shift was compared for Pr.", "limits": "There is no silicon channel, gate metal or fixed charge, and the layer was put at the interface by hand. The potentials have no explicit long-range electrostatics. PET-MAD's energies favour large dipoles more than r²SCAN's do, so it probably exaggerates differences between layers. The slab's free faces can set its gap. The melt's height is fixed by an assumed volume for each oxide, which the added thickness mostly repeats.", "note": "This is one small glass. Its step scatters from glass to glass by 0.6 to 1.2 V, depending on the layer, so only the mean of many is a prediction. A state's shares are as our DFT code divides it among the atoms, and another division would give other shares.", "caution": "Some of these results are doubtful; see the notes after them.", "zero_of_the_shifts": "The blank only adds HfO₂ to HfO₂, which should shift nothing, yet its vacuum step lies 0.26 ± 0.05 V from that of the stack with no layer, for an unknown cause. So the zero of these shifts is unsure by about that much, and those from the blank were mostly more negative than the measured ones.", "threshold_shift_of_all_cells_V": {"mean": -0.447, "standard_error": 0.077, "cells": 127, "mean_from_the_stack_with_no_layer": -0.185}, "r2SCAN": {"vacuum_step_hafnia_less_silica_eV": 0.25, "slab_gap_eV": 1.741, "highest_filled_state_shares": {"Si": 0.0, "O": 0.95, "Hf": 0.04, "Pr": 0.01, "Mo": 0.0}, "lowest_empty_state_shares": {"Si": 0.02, "O": 0.42, "Hf": 0.0, "Pr": 0.0, "Mo": 0.56}, "threshold_shift_V": -1.498, "largest_force_left_eV_per_angstrom": 0.118, "dopants": {"Mo": {"effective_coordination_number": 4.06, "oxygen_bond_angstrom": 1.794, "share_of_its_oxygens_on_Si": 0.16, "share_of_its_oxygens_on_Hf": 0.47}, "Pr": {"effective_coordination_number": 6.51, "oxygen_bond_angstrom": 2.434, "share_of_its_oxygens_on_Si": 0.12, "share_of_its_oxygens_on_Hf": 0.68}}, "Si_O_Si_bridges": 44, "oxygens_on_one_Si": 8, "O_O_bonds": 0}, "structure_from_the_learned_potentials": {"cell_angstrom": [10.5, 10.5, 30.0], "elements": "Si O O O O O O Si O Si O O Si O Si Si O O O O O O O Si O Si Si Si O Si O O Si O Si O O O Si Si O O O O O O Si Si O O O O O O Si Si O O O O O Si Si O O O O Si O Si O Si Hf O O Hf O O Hf Hf Hf O O Hf O O Hf O O O O O O Hf Hf O O Hf O O O O O O O O Hf O O Hf O O Hf Hf O O Hf O O O O O O Hf O Hf O O O Hf O O O Hf Hf Hf Hf O O O O O Hf Hf O O O O O O O Pr O Pr O Mo O O O O Mo Pr Mo O Mo O O Pr O O", "tags": "11101010101011101001100101010110001111101001011000011100110100110100000121111222111222112121221211121112111222122122121122212111121221212121222211111111111111111111111111", "positions_angstrom": [[7.589, 2.556, 10.598], [5.19, 8.728, 10.279], [1.302, 5.134, 13.069], [4.388, 4.452, 6.012], [2.074, 6.016, 19.135], [7.135, 4.186, 5.945], [6.928, 2.906, 12.021], [8.097, 5.47, 6.32], [3.724, 0.002, 11.666], [2.338, 1.19, 5.756], [6.574, 1.602, 9.723], [5.652, 2.505, 7.389], [5.35, 7.293, 9.519], [6.751, 6.492, 9.86], [6.267, 7.474, 15.666], [0.326, 8.301, 8.381], [7.8, 7.862, 11.766], [5.387, 7.601, 7.99], [7.51, 8.94, 6.923], [5.296, 8.237, 12.714], [2.92, 8.054, 11.563], [2.685, 3.723, 7.724], [7.8, 0.941, 7.514], [0.129, 2.285, 10.537], [9.202, 10.196, 5.368], [4.285, 8.942, 11.621], [0.176, 9.542, 5.699], [0.568, 5.294, 11.577], [9.549, 5.746, 5.62], [2.767, 1.248, 11.223], [8.051, 4.202, 13.992], [5.148, 8.707, 5.728], [6.307, 1.23, 8.161], [0.181, 9.492, 7.313], [2.52, 7.22, 10.22], [10.169, 8.948, 11.869], [9.602, 8.101, 9.512], [3.92, 6.544, 9.732], [7.318, 5.195, 9.026], [5.132, 10.328, 5.984], [9.073, 1.849, 10.639], [1.743, 5.409, 5.784], [5.978, 4.854, 8.226], [0.264, 3.711, 11.354], [0.517, 6.892, 7.591], [3.19, 1.826, 9.734], [6.653, 4.1, 13.146], [0.481, 6.482, 6.017], [0.49, 7.967, 5.231], [2.345, 2.781, 5.299], [3.814, 0.568, 5.439], [2.865, 3.544, 14.956], [1.733, 8.291, 9.259], [1.118, 1.129, 11.187], [2.765, 4.144, 6.154], [6.256, 7.944, 6.659], [7.844, 4.021, 9.965], [6.345, 5.627, 12.521], [8.501, 5.274, 7.896], [9.057, 0.145, 14.168], [6.557, 0.323, 5.321], [7.849, 10.387, 6.252], [6.623, 7.241, 12.727], [9.789, 6.278, 11.565], [1.267, 0.123, 5.127], [0.759, 2.584, 9.088], [5.297, 0.058, 7.61], [2.272, 2.344, 8.47], [1.971, 1.234, 7.34], [5.749, 4.013, 6.835], [7.004, 6.656, 6.04], [9.304, 7.804, 11.116], [10.008, 2.351, 24.438], [7.63, 2.29, 18.794], [4.68, 7.658, 21.041], [0.584, 5.794, 20.724], [7.247, 0.458, 21.144], [3.61, 4.1, 24.865], [2.167, 7.599, 23.343], [4.758, 5.848, 24.431], [3.426, 7.654, 19.512], [4.484, 0.275, 21.145], [7.069, 9.845, 18.83], [10.006, 5.85, 24.447], [6.008, 5.849, 22.846], [6.05, 0.598, 24.812], [0.863, 2.551, 20.705], [1.978, 4.25, 21.219], [8.858, 7.602, 24.873], [1.593, 0.563, 21.163], [8.861, 0.607, 24.873], [9.873, 4.204, 20.83], [8.859, 4.099, 24.868], [4.756, 9.346, 24.437], [0.647, 9.153, 20.808], [0.757, 9.344, 22.861], [4.792, 1.292, 18.608], [9.256, 3.893, 18.828], [4.536, 9.286, 18.902], [0.801, 4.102, 24.811], [7.189, 7.635, 20.978], [5.172, 6.312, 15.793], [2.616, 7.579, 17.324], [3.285, 9.347, 23.049], [7.06, 4.223, 21.29], [1.989, 7.546, 21.205], [3.273, 0.364, 19.656], [8.537, 2.352, 23.049], [0.801, 0.6, 24.811], [7.423, 7.601, 23.34], [7.406, 6.854, 16.734], [3.609, 7.598, 24.864], [10.008, 9.35, 24.448], [5.889, 5.339, 17.415], [8.536, 9.353, 23.062], [3.282, 5.849, 23.048], [5.172, 0.018, 17.057], [0.764, 2.35, 22.856], [10.344, 7.967, 17.232], [9.567, 9.835, 19.706], [0.756, 5.853, 22.859], [3.288, 2.348, 23.054], [6.05, 4.105, 24.812], [2.966, 4.11, 19.037], [3.61, 0.597, 24.868], [5.929, 9.368, 20.719], [1.293, 10.03, 14.05], [5.789, 8.928, 16.011], [1.999, 9.257, 19.321], [7.424, 0.602, 23.345], [4.538, 4.411, 20.273], [8.535, 5.852, 23.058], [6.049, 7.595, 24.807], [5.985, 5.834, 20.682], [7.421, 4.102, 23.339], [4.86, 2.793, 15.824], [4.756, 2.349, 24.444], [9.977, 7.492, 20.752], [6.01, 2.355, 22.861], [4.967, 6.477, 18.823], [0.8, 7.601, 24.821], [6.01, 9.345, 22.854], [2.172, 4.098, 23.339], [2.173, 0.598, 23.34], [0.902, 3.641, 18.83], [2.903, 2.457, 12.364], [0.464, 2.6, 14.122], [7.151, 7.356, 14.268], [4.13, 4.05, 17.383], [6.564, 3.766, 16.447], [2.719, 2.275, 19.755], [5.831, 2.392, 20.526], [9.992, 7.873, 14.489], [9.102, 5.795, 15.319], [7.363, 5.326, 18.973], [1.081, 6.746, 17.45], [5.447, 3.468, 14.009], [10.114, 5.882, 18.691], [1.607, 5.92, 10.536], [3.836, 1.052, 16.103], [10.247, 9.435, 13.702], [8.467, 7.624, 18.915], [1.861, 3.401, 13.588], [9.276, 3.901, 16.816], [8.463, 0.629, 18.917], [6.344, 1.284, 16.087], [9.796, 1.85, 19.655], [8.338, 2.2, 15.535], [8.998, 0.509, 17.278], [0.95, 5.668, 16.094]]}, "structure_after_r2SCAN": {"cell_angstrom": [10.5, 10.5, 30.0], "elements": "Si O O O O O O Si O Si O O Si O Si Si O O O O O O O Si O Si Si Si O Si O O Si O Si O O O Si Si O O O O O O Si Si O O O O O O Si Si O O O O O Si Si O O O O Si O Si O Si Hf O O Hf O O Hf Hf Hf O O Hf O O Hf O O O O O O Hf Hf O O Hf O O O O O O O O Hf O O Hf O O Hf Hf O O Hf O O O O O O Hf O Hf O O O Hf O O O Hf Hf Hf Hf O O O O O Hf Hf O O O O O O O Pr O Pr O Mo O O O O Mo Pr Mo O Mo O O Pr O O", "tags": "11101010101011101001100101010110001111101001011000011100110100110100000121111222111222112121221211121112111222122122121122212111121221212121222211111111111111111111111111", "positions_angstrom": [[7.631, 2.603, 10.626], [5.218, 8.784, 10.254], [1.386, 5.233, 13.084], [4.388, 4.452, 6.012], [2.579, 6.706, 19.069], [7.135, 4.186, 5.945], [7.051, 3.056, 12.056], [8.097, 5.47, 6.32], [3.799, 0.102, 11.647], [2.338, 1.19, 5.756], [6.616, 1.643, 9.723], [5.652, 2.505, 7.389], [5.368, 7.332, 9.53], [6.758, 6.51, 9.843], [6.831, 7.98, 15.586], [0.326, 8.301, 8.381], [7.838, 8.052, 11.592], [5.387, 7.601, 7.99], [7.51, 8.94, 6.923], [5.403, 8.362, 12.693], [2.979, 8.157, 11.553], [2.685, 3.723, 7.724], [7.8, 0.941, 7.514], [0.16, 2.398, 10.577], [9.202, 10.196, 5.368], [4.35, 9.041, 11.62], [0.176, 9.542, 5.699], [0.604, 5.402, 11.629], [9.549, 5.746, 5.62], [2.84, 1.373, 11.272], [8.425, 4.449, 13.876], [5.148, 8.707, 5.728], [6.307, 1.23, 8.161], [0.181, 9.492, 7.313], [2.551, 7.299, 10.236], [10.231, 9.146, 11.823], [9.637, 8.136, 9.507], [3.941, 6.591, 9.76], [7.316, 5.211, 9.025], [5.132, 10.328, 5.984], [9.119, 1.901, 10.668], [1.743, 5.409, 5.784], [5.978, 4.854, 8.226], [0.221, 3.866, 11.305], [0.517, 6.892, 7.591], [3.208, 1.872, 9.731], [6.958, 4.315, 13.166], [0.481, 6.482, 6.017], [0.49, 7.967, 5.231], [2.345, 2.781, 5.299], [3.814, 0.568, 5.439], [3.225, 3.886, 14.967], [1.754, 8.326, 9.232], [1.184, 1.306, 11.283], [2.765, 4.144, 6.154], [6.256, 7.944, 6.659], [7.872, 4.039, 9.931], [6.566, 5.82, 12.531], [8.501, 5.274, 7.896], [9.483, 0.63, 14.074], [6.557, 0.323, 5.321], [7.849, 10.387, 6.252], [6.782, 7.436, 12.686], [9.879, 6.468, 11.703], [1.267, 0.123, 5.127], [0.772, 2.601, 9.098], [5.297, 0.058, 7.61], [2.272, 2.344, 8.47], [1.971, 1.234, 7.34], [5.749, 4.013, 6.835], [7.004, 6.656, 6.04], [9.385, 7.958, 11.129], [10.612, 3.052, 24.353], [8.194, 2.997, 18.856], [5.245, 8.351, 20.946], [1.125, 6.479, 20.665], [7.874, 1.155, 20.962], [4.214, 4.8, 24.779], [2.771, 8.299, 23.258], [5.362, 6.549, 24.346], [3.957, 8.31, 19.43], [5.092, 0.98, 21.01], [7.59, 10.387, 18.766], [10.61, 6.551, 24.361], [6.612, 6.55, 22.761], [6.654, 1.298, 24.727], [1.453, 3.217, 20.629], [2.563, 4.948, 21.125], [9.462, 8.302, 24.788], [2.199, 1.247, 21.076], [9.465, 1.308, 24.788], [10.452, 4.871, 20.763], [9.463, 4.8, 24.783], [5.36, 10.046, 24.351], [1.245, 9.844, 20.728], [1.361, 10.044, 22.776], [5.398, 1.965, 18.46], [9.82, 4.532, 18.778], [5.089, 9.929, 18.816], [1.405, 4.802, 24.726], [7.771, 8.315, 20.89], [5.666, 6.91, 15.813], [3.134, 8.188, 17.237], [3.889, 10.048, 22.964], [7.652, 4.905, 21.209], [2.57, 8.237, 21.124], [3.856, 1.067, 19.533], [9.141, 3.052, 22.964], [1.405, 1.301, 24.726], [8.027, 8.301, 23.254], [8.005, 7.362, 16.6], [4.213, 8.299, 24.778], [10.612, 10.05, 24.363], [6.417, 5.903, 17.389], [9.14, 10.053, 22.977], [3.886, 6.549, 22.962], [5.773, 0.452, 17.042], [1.368, 3.05, 22.77], [10.93, 8.762, 17.305], [10.12, 10.506, 19.706], [1.36, 6.554, 22.774], [3.892, 3.048, 22.969], [6.654, 4.806, 24.726], [3.512, 4.832, 19.028], [4.214, 1.297, 24.782], [6.488, 10.005, 20.624], [1.652, 10.299, 13.753], [6.489, 9.485, 15.87], [2.58, 9.953, 19.234], [8.028, 1.302, 23.26], [5.132, 5.076, 20.229], [9.139, 6.552, 22.973], [6.653, 8.296, 24.722], [6.576, 6.502, 20.612], [8.025, 4.802, 23.254], [5.357, 3.218, 15.994], [5.36, 3.049, 24.358], [10.563, 8.182, 20.64], [6.614, 3.056, 22.776], [5.467, 7.095, 18.751], [1.404, 8.301, 24.736], [6.614, 10.045, 22.769], [2.776, 4.799, 23.253], [2.777, 1.298, 23.255], [1.471, 4.296, 18.76], [3.082, 2.599, 12.369], [0.85, 2.77, 14.323], [7.526, 7.688, 14.111], [4.644, 4.653, 17.371], [7.082, 4.304, 16.448], [3.334, 2.972, 19.689], [6.368, 3.075, 20.449], [10.268, 8.369, 14.545], [9.527, 6.153, 15.195], [7.907, 6.017, 18.904], [1.555, 7.43, 17.374], [5.78, 3.797, 14.122], [10.645, 6.521, 18.584], [1.623, 6.017, 10.558], [4.364, 1.431, 16.12], [10.534, 9.809, 13.589], [9.036, 8.294, 18.827], [2.174, 3.6, 13.672], [9.815, 4.438, 16.75], [8.948, 1.285, 19.045], [6.883, 1.793, 16.112], [10.384, 2.504, 19.619], [8.868, 2.641, 15.573], [9.434, 1.135, 17.373], [1.313, 6.43, 15.962]]}, "notes_on_the_results": {"known_limit": "Where our DFT code holds a lanthanide's 4f shell in the core, it uses pslibrary's PAW files with an added f projector. That projector was set by agreement with VASP, so a repeat in VASP isn't wholly independent. "}, "run_times": ["melt and quench of 2 cells with the learned potential PET-MAD, 64 runs (170 atoms): 4,188 to 8,327 s each on 4 vCPUs (AMD EPYC).", "r²SCAN relaxation in our DFT code, 128 runs (170 atoms): 178 to 1,289 s each on 16 vCPUs (AMD EPYC, Intel Xeon).", "HSE06 single point in our DFT code, 4 runs (170 atoms): 519 to 1,327 s each on 16 vCPUs (AMD EPYC, Intel Xeon)."]}